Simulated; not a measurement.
{"material": "amorphous SiO₂/largely crystalline HfO₂ with an oxide layer of 75% Nb and 25% Sr", "family": "dipole layers between amorphous silica and largely crystalline hafnia", "design": {"dopant": "Sr", "codopant": "Nb", "share": 75}, "added_cations_1e14_per_cm2": {"Nb": 5.44, "Sr": 1.81}, "method": "Learned potentials made this structure. NEP89 quenched the two films, and PET-MAD relaxed them, and then, with every mass set to 25 u, melted the middle of the stack at 5000 K, held it at 3200 K for 4.5 ps, cooled it to 1400 K in 9 ps and then to 100 K, and relaxed it. r²SCAN at 500 eV (PAW, Γ point, dipole correction) then relaxed it for up to 12 steps, towards 0.12 eV/Å. Atoms tagged 0 stayed where the potentials put them, and those tagged 2 moved as one body. The undoped stacks' and crystalline oxides' values were calculated beforehand in the DFT code, with the same PAW files. A threshold shift is the vacuum step of a blank, which is the same stack with a layer of HfO₂, less this stack's.", "check_against_measurements": "This method missed its check: for six elements, differences between mean shifts were 0.32 V off, where 0.25 was allowed and predicting no change gives 0.44. That supports a large change's direction, and not its size. The other quantities are unchecked. No measured shift was compared for Nb. Measured with Sr alone, in other stacks: the most negative of five caps of unknown dose (Kirsch et al., Applied Physics Letters, 2008), whose shifts were 0.25 to 0.6 V in size (Sivasubramani et al., VLSI Symposium 2007).", "limits": "There is no silicon channel, gate metal or fixed charge, and the layer was put at the interface by hand. The potentials have no explicit long-range electrostatics. PET-MAD's energies favour large dipoles more than r²SCAN's do, so it probably exaggerates differences between layers. The slab's free faces can set its gap. The melt's height is fixed by an assumed volume for each oxide, which the added thickness mostly repeats.", "note": "This is one small glass. Its step scatters from glass to glass by 0.6 to 1.2 V, depending on the layer, so only the mean of many is a prediction. A state's shares are as the DFT code divides it among the atoms, and another division would give other shares.", "zero_of_the_shifts": "The blank only adds HfO₂ to HfO₂, which should shift nothing, yet its vacuum step lies 0.26 ± 0.05 V from that of the stack with no layer, for an unknown cause. So the zero of these shifts is unsure by about that much, and those from the blank were mostly more negative than the measured ones.", "threshold_shift_of_all_cells_V": {"mean": -0.516, "standard_error": 0.071, "cells": 128, "mean_from_the_stack_with_no_layer": -0.252}, "r2SCAN": {"vacuum_step_hafnia_less_silica_eV": -1.398, "slab_gap_eV": 2.804, "highest_filled_state_shares": {"O": 0.95, "Si": 0.0, "Hf": 0.05, "Nb": 0.0, "Sr": 0.0}, "lowest_empty_state_shares": {"O": 0.32, "Si": 0.03, "Hf": 0.0, "Nb": 0.65, "Sr": 0.0}, "threshold_shift_V": -0.426, "largest_force_left_eV_per_angstrom": 0.769, "dopants": {"Nb": {"effective_coordination_number": 4.44, "oxygen_bond_angstrom": 1.914, "share_of_its_oxygens_on_Si": 0.44, "share_of_its_oxygens_on_Hf": 0.48}, "Sr": {"effective_coordination_number": 5.26, "oxygen_bond_angstrom": 2.534, "share_of_its_oxygens_on_Si": 0.5, "share_of_its_oxygens_on_Hf": 0.58}}, "Si_O_Si_bridges": 38, "oxygens_on_one_Si": 20, "O_O_bonds": 0}, "structure_from_the_learned_potentials": {"cell_angstrom": [10.5, 10.5, 30.0], "elements": "O Si O O O O O O Si Si O O O Si O O O Si O O Si O O O Si Si O Si Si Si Si O O O O O O Si Si O Si O Si O O O O O Si Si O O O Si O O O Si O O Si O Si O O Si Si O O O O O Hf O O O Hf O O O O O O O O O Hf O Hf O O O O O O O Hf O O O O O Hf O Hf O O O Hf O Hf Hf Hf O O O Hf O Hf Hf O O O Hf Hf O Hf O Hf O O Hf O O O Hf O Hf Hf Hf O Hf O O O O O Nb Nb Sr Sr O O O O O Nb O Nb O O O O O O O O Nb Nb", "tags": "1100001100011111010100011011000110001000100101011100010010010101011010002121112222112222121221221112211112122222121211112112212221221111121221111111111111111111111111111", "positions_angstrom": [[9.71, 4.128, 12.317], [0.646, 1.316, 9.521], [7.84, 9.416, 5.927], [8.157, 5.403, 7.717], [1.144, 0.239, 6.174], [3.814, 4.537, 5.915], [7.213, 8.685, 10.357], [6.789, 0.865, 9.945], [5.002, 1.686, 6.45], [2.759, 5.348, 6.877], [5.724, 2.92, 5.704], [5.656, 3.154, 12.764], [4.911, 9.778, 10.785], [4.303, 1.078, 14.7], [9.046, 6.762, 12.112], [3.628, 0.23, 15.895], [7.448, 3.324, 9.225], [9.822, 5.441, 11.433], [1.737, 1.59, 8.296], [4.112, 5.478, 12.729], [8.158, 5.497, 6.089], [0.932, 2.723, 5.976], [3.029, 6.828, 6.296], [9.168, 5.16, 10.01], [0.598, 8.149, 17.519], [9.995, 9.21, 8.98], [10.045, 8.637, 10.474], [9.659, 2.566, 11.832], [6.322, 9.556, 6.493], [4.019, 7.942, 6.912], [8.679, 4.283, 8.767], [5.141, 5.531, 10.316], [0.712, 6.305, 11.301], [1.177, 5.092, 6.776], [6.14, 9.698, 8.111], [0.122, 8.522, 5.931], [1.388, 0.001, 14.303], [4.744, 5.787, 8.774], [5.435, 4.437, 6.158], [9.903, 0.354, 9.029], [4.516, 9.552, 12.346], [5.652, 0.36, 5.833], [0.051, 3.935, 6.554], [5.001, 0.349, 13.299], [9.838, 3.474, 7.949], [4.865, 8.144, 13.003], [8.956, 8.503, 7.967], [0.526, 8.505, 12.89], [1.817, 9.085, 13.666], [6.239, 2.243, 9.321], [4.578, 7.365, 8.348], [5.369, 8.294, 6.08], [9.338, 4.465, 5.6], [10.386, 7.693, 11.696], [8.583, 6.984, 5.689], [2.973, 9.179, 6.821], [10.302, 2.504, 10.331], [1.333, 9.26, 6.778], [5.412, 1.902, 7.995], [8.163, 2.457, 17.129], [9.041, 8.372, 6.345], [3.084, 1.926, 14.058], [1.845, 1.586, 6.676], [0.592, 9.53, 16.741], [5.596, 4.886, 7.72], [9.164, 2.699, 15.882], [6.293, 9.81, 9.766], [3.397, 1.702, 6.267], [2.534, 7.946, 14.492], [3.217, 5.222, 8.46], [0.969, 8.95, 8.335], [6.674, 5.241, 5.46], [6.693, 7.874, 24.114], [6.1, 5.843, 18.621], [0.149, 6.136, 24.487], [1.84, 8.153, 18.574], [8.444, 2.332, 19.146], [1.524, 2.737, 20.142], [2.591, 9.632, 24.535], [5.396, 9.624, 24.484], [2.91, 4.377, 22.711], [0.19, 4.388, 22.524], [3.613, 6.459, 16.917], [7.537, 0.112, 14.274], [2.592, 6.126, 24.528], [8.166, 0.878, 22.723], [6.692, 0.875, 24.111], [7.838, 9.628, 24.54], [3.085, 2.338, 18.972], [0.196, 0.879, 22.527], [4.233, 6.144, 20.891], [0.142, 2.639, 24.478], [2.916, 0.877, 22.719], [9.974, 7.608, 18.667], [5.446, 7.869, 22.526], [8.168, 7.882, 22.73], [0.41, 0.712, 20.4], [4.572, 8.131, 18.697], [10.438, 1.749, 15.884], [5.439, 4.374, 22.518], [2.586, 2.631, 24.529], [1.837, 9.604, 20.658], [3.245, 9.561, 19.199], [6.81, 5.943, 20.892], [1.564, 0.728, 16.319], [0.198, 7.893, 22.535], [8.211, 6.266, 17.277], [8.162, 4.383, 22.718], [4.03, 6.126, 23.001], [7.833, 2.628, 24.529], [9.28, 6.132, 23.014], [1.442, 4.38, 24.107], [5.547, 7.7, 20.453], [5.445, 0.87, 22.523], [2.023, 0.571, 18.447], [5.395, 6.12, 24.479], [8.086, 6.518, 19.426], [9.546, 2.607, 20.892], [0.588, 7.862, 20.472], [0.392, 4.487, 20.397], [5.391, 2.627, 24.476], [9.774, 9.596, 20.903], [4.26, 2.648, 20.788], [1.448, 7.882, 24.117], [1.442, 0.881, 24.112], [9.899, 1.056, 18.805], [4.031, 9.627, 23.006], [7.838, 6.125, 24.538], [9.276, 2.632, 23.004], [9.512, 6.25, 20.89], [0.148, 9.64, 24.498], [4.026, 2.628, 23.0], [7.262, 8.237, 19.662], [2.79, 2.93, 11.757], [4.596, 9.628, 20.841], [3.832, 6.425, 14.418], [1.49, 6.078, 20.554], [6.688, 4.376, 24.106], [5.735, 1.123, 20.439], [9.284, 9.632, 23.018], [2.916, 7.88, 22.722], [5.376, 4.58, 20.289], [9.35, 4.524, 18.907], [3.98, 4.159, 18.561], [8.219, 1.915, 12.051], [9.784, 4.233, 15.866], [6.703, 2.998, 20.141], [7.038, 1.648, 13.626], [4.449, 3.909, 11.671], [6.549, 6.994, 11.745], [6.606, 0.281, 16.921], [0.268, 1.906, 12.848], [7.247, 0.691, 19.293], [1.544, 0.718, 10.756], [8.215, 2.754, 14.571], [0.447, 6.923, 16.438], [2.755, 4.711, 17.037], [5.577, 6.237, 15.341], [5.527, 6.946, 17.119], [5.639, 1.838, 15.189], [6.281, 8.482, 16.703], [2.73, 4.849, 15.185], [5.075, 2.903, 10.206], [2.848, 9.795, 12.506], [4.507, 0.819, 18.858], [1.179, 4.94, 18.035], [2.494, 2.714, 17.027], [1.995, 1.365, 12.534], [9.87, 5.52, 17.157]]}, "structure_after_r2SCAN": {"cell_angstrom": [10.5, 10.5, 30.0], "elements": "O Si O O O O O O Si Si O O O Si O O O Si O O Si O O O Si Si O Si Si Si Si O O O O O O Si Si O Si O Si O O O O O Si Si O O O Si O O O Si O O Si O Si O O Si Si O O O O O Hf O O O Hf O O O O O O O O O Hf O Hf O O O O O O O Hf O O O O O Hf O Hf O O O Hf O Hf Hf Hf O O O Hf O Hf Hf O O O Hf Hf O Hf O Hf O O Hf O O O Hf O Hf Hf Hf O Hf O O O O O Nb Nb Sr Sr O O O O O Nb O Nb O O O O O O O O Nb Nb", "tags": "1100001100011111010100011011000110001000100101011100010010010101011010002121112222112222121221221112211112122222121211112112212221221111121221111111111111111111111111111", "positions_angstrom": [[10.165, 4.209, 12.236], [0.669, 1.307, 9.502], [7.84, 9.416, 5.927], [8.157, 5.403, 7.717], [1.144, 0.239, 6.174], [3.814, 4.537, 5.915], [7.304, 8.716, 10.32], [6.971, 0.893, 9.853], [5.002, 1.686, 6.45], [2.759, 5.348, 6.877], [5.724, 2.92, 5.704], [5.845, 3.025, 12.76], [5.072, 10.003, 10.742], [4.671, 0.98, 14.847], [9.339, 6.781, 12.143], [3.959, 0.27, 16.152], [7.448, 3.324, 9.225], [10.041, 5.498, 11.324], [1.737, 1.59, 8.296], [4.76, 5.488, 12.782], [8.158, 5.497, 6.089], [0.932, 2.723, 5.976], [3.029, 6.828, 6.296], [9.096, 5.158, 10.059], [1.089, 8.896, 17.064], [9.995, 9.21, 8.98], [10.104, 8.746, 10.517], [9.842, 2.669, 11.772], [6.322, 9.556, 6.493], [4.019, 7.942, 6.912], [8.679, 4.283, 8.767], [5.202, 5.499, 10.28], [0.876, 6.391, 10.981], [1.177, 5.092, 6.776], [6.14, 9.698, 8.111], [0.122, 8.522, 5.931], [1.571, 0.129, 14.126], [4.744, 5.787, 8.774], [5.435, 4.437, 6.158], [9.903, 0.354, 9.029], [4.727, 9.654, 12.266], [5.652, 0.36, 5.833], [0.051, 3.935, 6.554], [5.233, 0.151, 13.488], [9.838, 3.474, 7.949], [5.08, 8.16, 12.676], [8.956, 8.503, 7.967], [0.894, 8.433, 12.82], [2.097, 9.21, 13.569], [6.265, 2.232, 9.309], [4.578, 7.365, 8.348], [5.369, 8.294, 6.08], [9.338, 4.465, 5.6], [10.621, 7.733, 11.627], [8.583, 6.984, 5.689], [2.973, 9.179, 6.821], [10.412, 2.548, 10.256], [1.333, 9.26, 6.778], [5.412, 1.902, 7.995], [8.755, 3.241, 16.824], [9.041, 8.372, 6.345], [3.336, 1.8, 14.303], [1.845, 1.586, 6.676], [0.7, 10.359, 16.543], [5.596, 4.886, 7.72], [9.64, 3.45, 15.506], [6.416, 9.863, 9.732], [3.397, 1.702, 6.267], [3.03, 8.29, 14.418], [3.217, 5.222, 8.46], [0.969, 8.95, 8.335], [6.674, 5.241, 5.46], [7.426, 8.664, 23.634], [6.803, 6.384, 18.169], [0.883, 6.925, 24.008], [2.463, 8.927, 17.893], [9.033, 3.132, 18.798], [2.145, 3.523, 19.745], [3.324, 10.421, 24.055], [6.129, 10.412, 24.004], [3.643, 5.166, 22.231], [0.924, 5.177, 22.044], [4.478, 6.921, 16.361], [8.344, 0.565, 14.311], [3.325, 6.915, 24.049], [8.899, 1.667, 22.243], [7.425, 1.664, 23.631], [8.571, 10.417, 24.061], [3.704, 3.08, 18.613], [0.93, 1.668, 22.048], [4.921, 6.941, 20.409], [0.875, 3.428, 23.998], [3.649, 1.666, 22.24], [10.592, 8.263, 18.242], [6.18, 8.658, 22.046], [8.902, 8.671, 22.25], [1.146, 1.439, 19.863], [5.241, 8.742, 18.157], [10.919, 2.492, 15.476], [6.172, 5.163, 22.038], [3.319, 3.42, 24.05], [2.589, 10.288, 20.042], [3.969, 10.278, 18.419], [7.458, 6.769, 20.462], [1.995, 1.438, 16.04], [0.932, 8.682, 22.055], [8.702, 7.081, 16.748], [8.896, 5.172, 22.238], [4.763, 6.915, 22.521], [8.566, 3.417, 24.049], [10.014, 6.921, 22.534], [2.175, 5.169, 23.628], [6.207, 8.49, 19.948], [6.178, 1.66, 22.043], [2.48, 1.381, 18.124], [6.128, 6.908, 24.0], [8.726, 7.169, 19.017], [10.202, 3.483, 20.422], [1.33, 8.636, 20.0], [1.038, 5.295, 19.918], [6.124, 3.416, 23.997], [10.502, 10.339, 20.399], [4.902, 3.411, 20.35], [2.181, 8.671, 23.638], [2.176, 1.67, 23.632], [10.452, 1.788, 18.378], [4.765, 10.416, 22.526], [8.571, 6.914, 24.059], [10.009, 3.421, 22.524], [10.209, 6.973, 20.44], [0.881, 10.429, 24.019], [4.76, 3.417, 22.52], [7.885, 8.921, 18.943], [2.963, 2.989, 12.01], [5.313, 10.381, 20.282], [4.468, 6.874, 14.212], [2.197, 6.855, 20.058], [7.421, 5.165, 23.626], [6.335, 1.83, 19.96], [10.018, 10.421, 22.538], [3.65, 8.669, 22.243], [6.004, 5.336, 19.816], [9.908, 5.332, 18.4], [4.531, 4.889, 18.194], [8.342, 2.192, 11.965], [10.202, 4.99, 15.387], [7.31, 3.741, 19.711], [7.425, 1.956, 13.748], [4.667, 3.904, 11.738], [6.839, 6.87, 11.619], [8.621, 0.275, 16.897], [0.398, 1.901, 12.755], [7.951, 1.396, 19.007], [1.645, 0.788, 10.733], [8.51, 3.373, 14.331], [0.864, 7.761, 15.902], [3.286, 5.375, 16.669], [6.407, 6.844, 14.823], [6.416, 7.571, 16.597], [6.02, 1.804, 15.172], [6.944, 9.184, 16.156], [3.115, 5.427, 14.866], [5.089, 2.838, 10.229], [3.069, 9.882, 12.35], [5.075, 1.583, 18.396], [1.674, 5.769, 17.552], [3.035, 3.418, 16.675], [2.124, 1.357, 12.496], [10.375, 6.311, 16.651]]}, "run_times": ["melt and quench of 2 cells with the learned potential PET-MAD, 64 runs (169 atoms): 2,205 to 4,944 s each on 4 vCPUs (AMD EPYC, Intel Xeon).", "r²SCAN relaxation, 128 runs (169 atoms): 111 to 1,099 s each on 16 vCPUs (AMD EPYC, Intel Xeon).", "HSE06 single point, 4 runs (169 atoms): 455 to 618 s each on 16 vCPUs (AMD EPYC)."]}